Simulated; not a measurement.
{"formula": "CaLa2Te3", "space_group": "Immm", "property": "electric field gradients and quadrupole couplings", "method": {"name": "r²SCAN+rVV10", "program": "dft", "known_error": "In our tests on 74 crystals, 83 quadrupole couplings of various elements lay typically 10% from the measured ones, and within 25% four times in five, though small ones can be far off."}, "notes": ["The gradients are for atoms at rest. Vzz is the tensor's principal value of largest size. A coupling is the size of eQVzz/h, for the isotope's tabulated quadrupole moment Q (Stone, IAEA, INDC(NDS)-0833, 2021). A site's number counts its element's sites in the structure's order.", "Spin–orbit coupling is left out, which can move the gradients at and beside Te. In our tests it moved some heavy elements' by next to nothing, and Bi's in Bi₂Se₃ by over half."], "caution": "Some of these results are doubtful; see the notes after them.", "structure": {"cell": {"a": 4.502, "b": 6.429, "c": 13.713}, "sites": [["Ca", "2a", 0, 0, 0], ["La", "4i", 0, 0, 0.332], ["Te", "2d", 0.5, 0, 0.5], ["Te", "4j", 0.5, 0, 0.1596]], "relaxed_in": "r²SCAN+rVV10", "starting_structure": "a calculated one from the Alexandria database"}, "values": {"sites": {"Ca": {"Vzz_1e21_V_per_m2": 0.46, "asymmetry": 0.3, "isotope": "43Ca", "quadrupole_coupling_size_MHz": 0.456, "highest_NQR_line_MHz": 0.097}, "La": {"Vzz_1e21_V_per_m2": 0.68, "asymmetry": 0.7, "Vzz_axis": "along a", "isotope": "139La", "quadrupole_coupling_size_MHz": 3.36, "highest_NQR_line_MHz": 0.684}, "Te1": {"Vzz_1e21_V_per_m2": -2.57, "asymmetry": 0.76}, "Te2": {"Vzz_1e21_V_per_m2": -1.61, "asymmetry": 0.62}}}, "ground_state": {"method": "r²SCAN+rVV10", "program": "dft", "energy_above_hull_meV_per_atom": 31, "magnetic_order": "none"}, "notes_on_the_results": {"notes": ["At La, a coarser mesh of k-points changes the gradient by 6%.", "At Ca, Te1 and Te2, a coarser mesh of k-points may change the gradient by up to a quarter, or by 0.04 × 10²¹ V/m² where it is small.", "The remaining notes are on the crystal's structure and ground state.", "Another structure of this formula, one from OQMD in space group P-3m1, lies 15 meV per atom below the crystal."]}, "run_times": {"this_property": ["r²SCAN+rVV10 single point with electric field gradients, 2 runs (6 atoms): 12 s (1,944 k-points) and 17 s (960 k-points) on 16 vCPUs."]}}